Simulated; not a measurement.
{"formula": "PdCu3Au2", "space_group": "Cmmm", "property": "Bader charges", "method": {"name": "r²SCAN, with Bader's analysis of the density", "program": "our DFT code", "known_error": "In our tests on over 100 crystals, our DFT code's and VASP's mean charges of an element differed by 0.01 e in the median, and by about 0.3 e at most, in perchlorates, where our DFT code's match a calculation with all the electrons."}, "notes": ["Sites are numbered by element in the order of the structure's list, and are given only where an element's atoms differ by 0.05 e or more.", "A Bader charge is not an oxidation state: in a salt it's usually smaller, and in an alloy it also counts how the atoms share the space.", "Our own script averages the atoms' charges, and gives any maximum of the density on a bond between two like atoms of a non-metal or metalloid to those atoms.", "Electrons between the atoms, as in an electride, count as an atom's unless the density has a maximum there.", "The values leave out spin–orbit coupling."], "structure": {"cell": {"a": 4.014, "b": 12.04, "c": 6.978}, "sites": [["Pd", "4i", 0, 0.1669, 0], ["Cu", "4k", 0, 0, 0.2452], ["Cu", "8n", 0, 0.3314, 0.243], ["Au", "2b", 0.5, 0, 0], ["Au", "2c", 0.5, 0, 0.5], ["Au", "4j", 0, 0.1665, 0.5]], "relaxed_in": "r²SCAN", "starting_structure": "a calculated one from the Alexandria database"}, "values": {"mean_charges_e": {"Pd": -0.25, "Cu": 0.32, "Au": -0.36}, "charges_of_unlike_sites_e": {"Au1": -0.43, "Au2": -0.32, "Au3": -0.33}, "mean_basin_volumes_Å3": {"Pd": 15.8, "Cu": 11.0, "Au": 17.8}}, "ground_state": {"method": "r²SCAN", "program": "our DFT code", "energy_above_hull_meV_per_atom": 12, "magnetic_order": "none"}, "notes_on_the_results": {"notes": ["The remaining notes are on the crystal's structure and ground state.", "The crystal lies 12 meV per atom above another structure of this formula, one from our own calculations in space group P4/nmm."]}, "run_times": {"this_property": ["Our DFT code, r²SCAN single point with Bader charges (12 atoms, 540 k-points): 14 s on 16 vCPUs (AMD EPYC)."]}}